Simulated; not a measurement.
{"formula": "VNiAu", "space_group": "I4mm", "property": "magnetic ground state among collinear orders", "method": {"name": "r²SCAN", "program": "dft", "known_error": "On metals of V to Ni other than oxides and halides in our tests, it told rightly whether a magnet has a net moment or is an antiferromagnet in 82 of 96, made strong magnets' net moments 14% too large on average, and gave moments to 13 of 22 that have no magnetic order. Its competing phases and elements may have used any of our builds. Put on one zero, their energies agreed within 0.13 meV per atom in nine of ten, but about one magnetic run in fifty ended in another state."}, "notes": ["The moments are spins alone, and a site's is that within a sphere whose radius is about 0.4 of its atom's shortest bond.", "The values with spin–orbit coupling rest on a further run, with no atom moved and the spins started along c. All the others leave it out.", "Plain r²SCAN's moments in the antiferromagnetic metals that we tested were about right where the measured ones are large, but 1 to 2 μB too high where those are about 2 μB or less. Plain r²SCAN also gives moments, small or large, to many metals that have no magnetic order."], "caution": "Some of these results are doubtful; see the notes after them.", "structure": {"cell": {"a": 3.155, "c": 8.317}, "sites": [["V", "2a", 0, 0, 0], ["Ni", "2a", 0, 0, 0.3575], ["Au", "2a", 0, 0, 0.6812]], "relaxed_in": "r²SCAN", "starting_structure": "a calculated one from the Alexandria database"}, "values": {"magnetic_order": "antiferromagnetic", "kind_of_order_is_decided_in_this_method": true, "net_moment_μB_per_formula_unit": 0.0, "site_moments_μB": {"V": [1.34, -1.34], "Ni": [0.03, -0.03], "Au": [0.03, -0.03]}, "with_spin_orbit": {"sizes_of_spin_moments_μB": {"V": 1.31}}, "without_it_on_the_same_k_points": {"sizes_of_spin_moments_μB": {"V": 1.33}}, "list_of_orders": [{"order": "the ground state's order (spins opposed in none of the V–V pairs at 3.15 Å and all at 4.72 Å)", "energy_meV_per_magnetic_atom": -77}, {"order": "spins opposed in all of the V–V pairs at 3.15 Å and half at 4.72 Å", "energy_meV_per_magnetic_atom": -34}, {"order": "spins opposed in half of the V–V pairs at 3.15 Å and 3/4 at 4.72 Å", "energy_meV_per_magnetic_atom": -27}, {"order": "spins opposed in half of the V–V pairs at 3.15 Å and half at 4.72 Å", "energy_meV_per_magnetic_atom": -18.2}, {"order": "parallel spins", "energy_meV_per_magnetic_atom": 0}]}, "ground_state": {"method": "r²SCAN", "program": "dft", "energy_above_hull_meV_per_atom": 85}, "notes_on_the_results": {"notes": ["By their coarse meshes of k-points, the list's energies can be several meV off.", "In a separate calculation of its elastic constants at 0 K, a strain lowered the structure's energy, so it came out mechanically unstable. These values are for it undistorted.", "Spins are parallel out to 4.46 Å, and opposed in all of the V–V pairs at 4.72 Å and in none at 6.31 Å. The spins form alternating (001) layers, 4.2 Å apart.", "This is the lowest state found from seven collinear starts. The list's distances and energies, per V, are from rougher runs with fewer k-points, on the structure relaxed from parallel spins. With the two compared states relaxed and with the full k-points, this state lies 76 meV per V below parallel spins. The list leaves out further states, from +5.2 up."]}}